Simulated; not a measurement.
{"formula": "Mg3ZnSe4", "space_group": "P-43m", "property": "point defect", "of": {"defect": "Er on Zn's site"}, "method": {"name": "HSE06 supercell at one k-point, with the atoms held where r²SCAN+rVV10 left them after a search in PBEsol, and corrected for its size, with the 4f electrons of Er held in the core, as many as Er³⁺ has", "program": "VASP 6.6.1, with our DFT code for the band gap and the permittivities, and pydefect 0.10.1 for the correction", "known_error": "This sort of defect wasn't checked systematically, but donors' levels deeper than 0.1 eV were 0.3 eV from measured ones on average, and anion vacancies' 0.5 eV; any level at which the 4f shell of Er gains or loses an electron is missing, and so is any charge that needs one."}, "notes": ["Charges from +1 to −3 were calculated, in a supercell of 48 atoms whose images lie 10.1 Å apart. There, at one mean-value k-point, away from Γ, VASP relaxed 18 defect structures with PBEsol, and then, with r²SCAN+rVV10, the best at each charge that the defect held. A relaxation stops, often at its first step in the second functional, once it is predicted to gain under 4 meV more in the first or 8 meV in the second, and that gain is counted. One that runs out of steps may have up to 50 meV left. The size correction (after Kumagai and Oba) uses a static permittivity of 7.3.", "The 4f electrons of Er are held in the core, so any band edge, level or trapping that they would bring is left out.", "Only the nearest neighbours are listed, so longer bonds may be left out.", "The remaining notes are on the crystal's structure and ground state.", "The gap in r²SCAN+rVV10 is typically 20 to 30% too narrow, by our tests."], "caution": "Some of these results are doubtful; see the notes after them.", "structure": {"cell": {"a": 5.857}, "sites": [["Mg", "3c", 0, 0.5, 0.5], ["Zn", "1a", 0, 0, 0], ["Se", "4e", 0.2434, 0.2434, 0.2434]], "relaxed_in": "r²SCAN+rVV10", "starting_structure": "a calculated one from the Alexandria database"}, "values": {"host_band_gap_eV": 3.25, "stable_charges": [1, 0], "transition_levels": [{"charges": "+1/0", "above_valence_band_eV": 3.2, "below_conduction_band_eV": 0.05, "kind": "shallow donor"}]}, "ground_state": {"method": "r²SCAN+rVV10", "program": "our DFT code", "energy_above_hull_meV_per_atom": 31, "magnetic_order": "none"}, "notes_on_the_results": {"notes": ["VASP then ran HSE06 on three of the defect's structures and on the perfect cell, with the atoms held. Those are the states that were stable in r²SCAN or might become so, and the hybrid hasn't tested any other charge. The valence-band top is the perfect cell's highest level, moved by r²SCAN's step from its k-point to the true top, and the gap of 3.2 eV is HSE06's by our DFT code.", "As the Fermi level rises through the gap, the defect's charge goes from +1 to 0. (+1/0) is shallow: no deeper state of its electron was found, and a hydrogen-like model with a calculated band mass of 0.2 free-electron masses binds it by roughly 0.052 eV. No negative state was found to be stable in the gap.", "Counting from the valence-band top, the study from r²SCAN+rVV10's energies, in the same gap, has (+1/0) shallow, about 0.052 eV from the conduction-band bottom by a hydrogen-like model.", "At a charge of +1, it has 4 Se at 2.69 Å, where Zn had 4 Se at 2.47 Å.", "A shallow level's depth isn't the hybrid's own, since the model takes its mass and permittivity from the study in r²SCAN. HSE06 often makes so wide a gap too narrow, by a few tenths of an eV or, in the widest, by over 2 eV, so levels may lie further from one edge or both than is given, and one just inside the true gap may be missed."]}, "run_times": {"this_property": ["Our DFT code, r²SCAN single point, 2 runs (8 atoms): 7 s (54 k-points) and 27 s (256 k-points) on 4 vCPUs.", "Our DFT code, r²SCAN single point with band energies, 3 runs (8 atoms): from 4 s (54 k-points, bands at 2 k-points) to 9 s (54 k-points, bands at 19 k-points) on 4 vCPUs, summing to 21 s.", "Our DFT code, HSE06 single point (8 atoms, 54 k-points): 9 s on 16 vCPUs (AMD EPYC).", "Our DFT code, r²SCAN DFPT Γ-point phonons, permittivity and Born charges with their ground state (8 atoms, 5×5×5 k-mesh, further k-points of its own for the field's response): 71 s on 4 vCPUs (Intel Xeon 6975P-C).", "pydefect, finite-size charge corrections, 25 runs: 2 to 3 s each on 4 vCPUs (AMD EPYC), summing to 59 s.", "Its runs, timed or not, include those on the perfect crystal, and the semilocal search for the defect's structures."]}}